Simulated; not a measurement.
{"formula": "Tl2MoF5", "space_group": "C2/c", "property": "electric field gradients and quadrupole couplings", "method": {"name": "r²SCAN+U (U = 2.7 eV on Mo)", "program": "dft", "known_error": "In our tests on 74 crystals, none a known magnet or with a U, 83 quadrupole couplings lay typically 10% from the measured ones, but small ones can be far off, and in four salts with nearly degenerate d orbitals Fe's Mössbauer splittings were mostly 1.6 to 3 times too large."}, "notes": ["The gradients are for atoms at rest. Vzz is the tensor's principal value of largest size. A coupling is the size of eQVzz/h, for the isotope's tabulated quadrupole moment Q (Stone, IAEA, INDC(NDS)-0833, 2021). A site's number counts its element's sites in the structure's order.", "Spin–orbit coupling is left out, which can move the gradients at and beside Tl. In our tests it moved some heavy elements' by next to nothing, and Bi's in Bi₂Se₃ by over half.", "We haven't compared a gradient at Tl with measurement, so the known error doesn't cover it.", "The gradients are those of the magnetic state, whose order, uneven filling of the orbitals or slight distortion can give a site a gradient or an asymmetry that the structure's symmetry forbids. Where it makes a site's atoms differ, the largest is given. An NQR line leaves out the hyperfine field of that order, which would split it.", "The remaining notes are on the crystal's structure and ground state.", "The gap in r²SCAN+U may be too narrow, but a U on Mo or W can also open a gap in a crystal that is really a metal.", "r²SCAN+U can choose the wrong magnetic order, or give one to a crystal that really has none."], "structure": {"cell": {"a": 13.718, "b": 6.292, "c": 7.952, "beta": 122.54}, "sites": [["Tl", "8f", 0.1633, 0.4958, 0.4853], ["Mo", "4a", 0, 0, 0], ["F", "4e", 0, 0.8892, 0.25], ["F", "8f", 0.0501, 0.2975, 0.1229], ["F", "8f", 0.1669, 0.1078, 0.6249]], "relaxed_in": "r²SCAN+U (U = 2.7 eV on Mo)", "starting_structure": "a calculated one from the Alexandria database"}, "values": {"sites": {"Tl": {"Vzz_1e21_V_per_m2": 5.17, "asymmetry": 0.71}, "Mo": {"Vzz_1e21_V_per_m2": 7.55, "asymmetry": 0.31, "Vzz_axis": "towards a neighbouring F", "isotope": "95Mo", "quadrupole_coupling_size_MHz": 4.02, "highest_NQR_line_MHz": 1.18}, "F1": {"Vzz_1e21_V_per_m2": 10.2, "asymmetry": 0.28}, "F2": {"Vzz_1e21_V_per_m2": 6.91, "asymmetry": 0.1}, "F3": {"Vzz_1e21_V_per_m2": 6.45, "asymmetry": 0.3}}}, "ground_state": {"method": "r²SCAN+U", "program": "dft", "energy_above_hull_meV_per_atom": 0, "magnetic_order": "antiferromagnetic"}, "notes_on_the_results": {"notes": ["By Löwdin's projections, Mo's d orbitals hold 4.08 electrons, and dxy + dx²−y² − (dxz + dyz)/2 − dz² is +0.06, with z along the axis of Vzz. These counts move charge from anions to cations, so they compare only between sites with like neighbours, and to about 0.03 electron. A positive imbalance makes Vzz more positive, but uneven p orbitals, which aren't counted, often outweigh it."]}, "run_times": {"this_property": ["r²SCAN+U single point with electric field gradients (16 atoms, 144 k-points, spin-polarised): 75 s on 16 vCPUs (Intel Xeon).", "r²SCAN+U single point (16 atoms, 144 k-points, spin-polarised): 69 s on 16 vCPUs (Intel Xeon).", "Together these used 38 vCPU-minutes."]}}